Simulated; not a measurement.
{"formula": "BaPdO3", "space_group": "R-3m", "property": "relaxed structure and formation energy", "method": {"name": "r²SCAN", "program": "dft", "known_error": "On oxides and halides in our tests, it missed measured formation enthalpies by 0.07 eV per atom and volumes by 1% on average. Its competing phases and elements may have used any of our builds. Put on one zero, their energies agreed within 0.13 meV per atom in nine of ten, but about one magnetic run in fifty ended in another state."}, "notes": ["A learned potential took the relaxation's first steps, and DFT finished it. No distortion of lower symmetry was looked for, except any that an order of spins or orbitals brings, so the crystal may be unstable against one.", "The hull is built from a list of measured and predicted phases of these elements, in the same method. Most of those were relaxed by a learned potential and then loosely by DFT, which in a few left the potential's cell as it was.", "In our tests the cohesive energies of 22 transition metals missed by 0.4 eV per atom on average, and a compound carries its elements' errors in proportion.", "A label such as Ba1 counts that element's sites, in the structure's order.", "The formation energy is relative to bcc Ba, fcc Pd (ferromagnetic in r²SCAN, unlike the real metal; the moments lower that metal by about 10 meV per Pd atom) and O₂ molecules."], "caution": "Some of these results are doubtful; see the notes after them.", "structure": {"cell": {"a": 5.758, "c": 22.634}, "sites": [["Ba", "3a", 0, 0, 0], ["Ba", "6c", 0, 0, 0.2289], ["Pd", "3b", 0, 0, 0.5], ["Pd", "6c", 0, 0, 0.3833], ["O", "9e", 0.5, 0, 0], ["O", "18h", 0.1511, 0.8489, 0.5592]], "relaxed_in": "r²SCAN", "before_relaxation": {"source": "a calculated one from the Alexandria database", "space_group": "R-3m", "cell": {"a": 5.838, "c": 23.175}, "sites": [["Ba", "3a", 0, 0, 0], ["Ba", "6c", 0, 0, 0.2315], ["Pd", "3b", 0, 0, 0.5], ["Pd", "6c", 0, 0, 0.3835], ["O", "9e", 0.5, 0, 0], ["O", "18h", 0.1508, 0.8492, 0.5593]]}}, "values": {"formation_energy_eV_per_atom": -1.607, "energy_above_hull_meV_per_atom": 57, "cohesive_energy_eV_per_atom": 4.54, "band_gap_eV": 0.7, "gap_is_direct": false, "least_direct_gap_eV": 0.92, "density_g_per_cm3": 6.71, "volume_Å3_per_atom": 14.44, "magnetic_order": "none", "dimensions_of_bonding": 3, "is_polar": false, "nearest_neighbours_Å": {"Pd–O": 1.99, "Ba–O": 2.88}, "neighbours": {"Ba1": "12 O (6 at 2.88 and 6 at 3.04 Å) [BaO₁₂ cuboctahedron]", "Ba2": "12 O (6 at 2.88, 3 at 2.89 and 3 at 3.29 Å) [BaO₁₂ anticuboctahedron]", "Pd1": "6 O at 2.02 Å [PdO₆ octahedron, angles 81 to 99°]", "Pd2": "6 O (3 at 1.99 and 3 at 2.01 Å) [PdO₆ octahedron, angles 82 to 93°]", "O1": "2 Pd at 2.01 Å (180° apart) and 4 Ba (2 at 2.88 and 2 at 2.89 Å)", "O2": "2 Pd at 1.99 and 2.02 Å (82° apart) and 4 Ba (2 at 2.88, 1 at 3.04 and 1 at 3.29 Å)"}, "shortest_distances_of_other_pairs_Å": {"Pd–Pd": 2.64, "Ba–Pd": 3.5}, "lowest_mixture_of_other_formulas": [{"formula": "Ba6Pd5O15", "space_group": "C2", "share_of_atoms": 0.847, "formation_energy_eV_per_atom": -1.802, "structure_is_by_analogy": true}, {"formula": "BaPd8O16", "space_group": "P2/c", "share_of_atoms": 0.116, "formation_energy_eV_per_atom": -0.733, "structure_is_by_analogy": true}, {"formula": "O2", "space_group": "C2/m", "share_of_atoms": 0.037, "formation_energy_eV_per_atom": -0.028, "structure_is_from": "the Materials Project"}], "energy_above_that_mixture_meV_per_atom": 5}, "notes_on_the_results": {"notes": ["With a gap as narrow as this crystal's, r²SCAN can put the wrong valley lowest, as it does in Ge.", "Through its 12 O, Ba1 shares faces with 8 Ba and 6 Pd, and corners with 6 Ba and 6 Pd. Through its 12 O, Ba2 shares faces with 7 Ba and 7 Pd, and corners with 9 Ba and 3 Pd. Through its 6 O, Pd1 shares faces with 6 Ba and 2 Pd, and corners with 6 Ba. Through its 6 O, Pd2 shares faces with 7 Ba and 1 Pd, and corners with 3 Ba and 3 Pd (Pd–O–Pd 180°).", "The crystal lies 57 meV per atom above another structure of this formula, one built by analogy with a form of BaMnO₃, in space group P6_3cm. That structure has a formation energy of −1.664 eV per atom and 15.1 Å³ per atom, and is listed with 30 atoms in its primitive cell. On its own mesh of k-points, that structure's gap is 1.9 eV in r²SCAN.", "No moments survive from a start with parallel spins.", "The band gap is indirect, from the zone-boundary point k = (0, 0, 1.5) to a point near k = (0.3, 0.37, 0.67). The least direct gap lies at the zone-boundary point k = (0, 0, 1.5). Here k is in the reciprocal axes of the conventional cell.", "In our tests on compounds of Rh, Ir, Pd, Pt or Au with oxygen or a halogen, so narrow a gap in r²SCAN was typically 45 to 65% narrower than HSE06's, which may itself be too wide."]}, "run_times": {"relaxation_and_ground_state": ["The learned potential PET-MAD, first guess at the structure, which DFT may not use (15 atoms): 13 s on 4 vCPUs (AMD EPYC).", "r²SCAN single point, 3 runs (15 atoms): from 15 s (49 k-points, spin-polarised) to 19 s (196 k-points) on 4 vCPUs, summing to 53 s.", "r²SCAN relaxation (15 atoms, 108 k-points, 6 steps): 11 s on 16 vCPUs (Intel Xeon).", "r²SCAN single point with band energies (15 atoms, 108 k-points, bands at 91 k-points): 14 s on 16 vCPUs (Intel Xeon).", "r²SCAN single point with band energies, 2 runs (15 atoms, 108 k-points): 22 s (bands at 24 k-points) and 24 s (bands at 35 k-points) on 4 vCPUs (Intel Xeon).", "Together these used 14 vCPU-minutes."]}}